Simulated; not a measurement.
{"material": "amorphous Si₀.₈Ca₀.₂O₁.₃₁N₀.₃₃ on GaN", "family": "amorphous insulators on GaN and silicon carbide", "design": {"channel": "GaN", "host": "Si", "guest": "Ca", "share": 0.2, "nitrogen": 0.2}, "what": "one periodic stack of amorphous Si₀.₈Ca₀.₂O₁.₃₁N₀.₃₃ and GaN(0001), with two interfaces", "formula": "Ca10Ga120H18N138O72Si40", "method": "Quenched from the melt with the learned potential PET-MAD, and partly relaxed in r²SCAN with the channel's inner planes held. The barriers use this stack's line-up, HSE06 edges for the channel, and dielectric-dependent PBE0 edges for the vibrating glass. The channel is two mirrored halves, whose backs are capped with hydrogen and face each other across a gap.", "check_against_measurements": {"summary": "Barriers for holes were compared with 18 photoemission values from three groups, mostly of simple oxides on GaN. A change of insulator within one group's values was 0.63 eV off, against 1.03 eV for predicting no change, but among the metal oxides alone it was hardly better than predicting no change. Barriers for electrons failed the same check (1.6 eV off, no better than no change), and oxynitrides, the interface's own dipole and the other properties are unchecked.", "properties": {"barrier for holes": {"bar": "missed, with an error in a change of 0.63 eV, where 0.5 was allowed and predicting no change gives 1.03", "least_change_taken_as_resolved": "0.65 eV"}}, "failed": {"barrier for electrons": "an error in a change of 1.63 eV, against a bar of 0.50 and 1.60 for predicting no change"}}, "known_limit": "Against 12 measured cases on GaN and SiC, ten of this method's conduction edges were within about 0.8 eV, as often high as low. MgO's was about 3 eV too low, and that of an oxide of Al and Ti 1.5 eV too high. So a change in the barrier for electrons between insulators was no better than predicting none.", "caveats": ["By our own rule, a cell is partly crystallised if its cations' strongest Bragg peak is over half a perfect crystal's. Glassy ones have 0.15 to 0.4 of it, and some lie between.", "The hybrid's gaps of these glasses can miss those of real films by about 2 eV either way. Silica's is 9.9 eV against a measured 8.9 (Afanas'ev and Stesmans, 2000), and MgO's barriers on GaN are 2.3 eV for holes and 0.1 for electrons, against a measured 1.2 and 2.8 (Supardan and colleagues, 2019)."], "against_photoemission": "This very pair wasn't compared. In the check's SiO₂ on GaN, the barrier for holes is within 0.1 eV of the median of 2 series of measurements (whose values span 1.2 eV). Nitrogen moves the valence edge, and this design may miss by another amount.", "quench_ps": 13.8, "partly_crystallised": false, "strongest_bragg_peak_of_the_cations": 0.169, "barriers_ev": {"electrons": 2.798, "holes": 0.942}, "r2scan_gap_at_one_k_point_ev": 1.512, "largest_force_left_ev_angstrom": 0.191, "structure_from_learned_potential": {"lattice_angstrom": [[9.567, 5.524, 0.0], [-9.567, 5.524, 0.0], [0.0, 0.0, 48.434]], "sites_fractional": [["Ga", 0.0073, 0.5008, 0.5768], ["Ga", 0.1818, 0.8377, 0.5795], ["Ga", 0.0021, 0.9973, 0.578], ["Ga", 0.1667, 0.3327, 0.5782], ["Ga", 0.3242, 0.6907, 0.5824], ["Ga", 0.3383, 0.1735, 0.5818], ["Ga", 0.5037, 0.5076, 0.5752], ["Ga", 0.6594, 0.8215, 0.5846], ["Ga", 0.5068, 0.0057, 0.5761], ["Ga", 0.6747, 0.336, 0.5786], ["Ga", 0.8454, 0.6735, 0.5812], ["Ga", 0.836, 0.1609, 0.5745], ["N", 0.1638, 0.6673, 0.5629], ["N", 0.342, 0.013, 0.5659], ["N", 0.1733, 0.1714, 0.5662], ["N", 0.3335, 0.5106, 0.5702], ["N", 0.5036, 0.8338, 0.5673], ["N", 0.5051, 0.3394, 0.5673], ["N", 0.6728, 0.6687, 0.5663], ["N", 0.8274, 0.9855, 0.5658], ["N", 0.6715, 0.1697, 0.5636], ["N", 0.8395, 0.5035, 0.5665], ["N", 0.0146, 0.8385, 0.566], ["N", 0.004, 0.3327, 0.5643], ["Ga", 0.1669, 0.6674, 0.5243], ["Ga", 0.3333, 0.0016, 0.5257], ["Ga", 0.1678, 0.1668, 0.5258], ["Ga", 0.3322, 0.5021, 0.5262], ["Ga", 0.5013, 0.8324, 0.5264], ["Ga", 0.5002, 0.3325, 0.5258], ["Ga", 0.6695, 0.6692, 0.5259], ["Ga", 0.8316, 0.9959, 0.5257], ["Ga", 0.6669, 0.1671, 0.5243], ["Ga", 0.8344, 0.5013, 0.526], ["Ga", 0.0023, 0.8335, 0.526], ["Ga", 0.0006, 0.3338, 0.5245], ["N", 0.0, 0.5, 0.5125], ["N", 0.1667, 0.8333, 0.5125], ["N", 0.0, 0.0, 0.5125], ["N", 0.1667, 0.3333, 0.5125], ["N", 0.3333, 0.6667, 0.5125], ["N", 0.3333, 0.1667, 0.5125], ["N", 0.5, 0.5, 0.5125], ["N", 0.6667, 0.8333, 0.5125], ["N", 0.5, 0.0, 0.5125], ["N", 0.6667, 0.3333, 0.5125], ["N", 0.8333, 0.6667, 0.5125], ["N", 0.8333, 0.1667, 0.5125], ["Ga", 0.0, 0.5, 0.472], ["Ga", 0.1667, 0.8333, 0.472], ["Ga", 0.0, 0.0, 0.472], ["Ga", 0.1667, 0.3333, 0.472], ["Ga", 0.3333, 0.6667, 0.472], ["Ga", 0.3333, 0.1667, 0.472], ["Ga", 0.5, 0.5, 0.472], ["Ga", 0.6667, 0.8333, 0.472], ["Ga", 0.5, 0.0, 0.472], ["Ga", 0.6667, 0.3333, 0.472], ["Ga", 0.8333, 0.6667, 0.472], ["Ga", 0.8333, 0.1667, 0.472], ["N", 0.1667, 0.6667, 0.4588], ["N", 0.3333, 1.0, 0.4588], ["N", 0.1667, 0.1667, 0.4588], ["N", 0.3333, 0.5, 0.4588], ["N", 0.5, 0.8333, 0.4588], ["N", 0.5, 0.3333, 0.4588], ["N", 0.6667, 0.6667, 0.4588], ["N", 0.8333, 1.0, 0.4588], ["N", 0.6667, 0.1667, 0.4588], ["N", 0.8333, 0.5, 0.4588], ["N", 0.0, 0.8333, 0.4588], ["N", 1.0, 0.3333, 0.4588], ["Ga", 0.1667, 0.6667, 0.4184], ["Ga", 0.3333, 1.0, 0.4184], ["Ga", 0.1667, 0.1667, 0.4184], ["Ga", 0.3333, 0.5, 0.4184], ["Ga", 0.5, 0.8333, 0.4184], ["Ga", 0.5, 0.3333, 0.4184], ["Ga", 0.6667, 0.6667, 0.4184], ["Ga", 0.8333, 1.0, 0.4184], ["Ga", 0.6667, 0.1667, 0.4184], ["Ga", 0.8333, 0.5, 0.4184], ["Ga", 0.0, 0.8333, 0.4184], ["Ga", 1.0, 0.3333, 0.4184], ["N", 0.0, 0.5, 0.4052], ["N", 0.1667, 0.8333, 0.4052], ["N", 0.0, 0.0, 0.4052], ["N", 0.1667, 0.3333, 0.4052], ["N", 0.3333, 0.6667, 0.4052], ["N", 0.3333, 0.1667, 0.4052], ["N", 0.5, 0.5, 0.4052], ["N", 0.6667, 0.8333, 0.4052], ["N", 0.5, 0.0, 0.4052], ["N", 0.6667, 0.3333, 0.4052], ["N", 0.8333, 0.6667, 0.4052], ["N", 0.8333, 0.1667, 0.4052], ["Ga", 0.0, 0.5, 0.3648], ["Ga", 0.1667, 0.8333, 0.3648], ["Ga", 0.0, 0.0, 0.3648], ["Ga", 0.1667, 0.3333, 0.3648], ["Ga", 0.3333, 0.6667, 0.3648], ["Ga", 0.3333, 0.1667, 0.3648], ["Ga", 0.5, 0.5, 0.3648], ["Ga", 0.6667, 0.8333, 0.3648], ["Ga", 0.5, 0.0, 0.3648], ["Ga", 0.6667, 0.3333, 0.3648], ["Ga", 0.8333, 0.6667, 0.3648], ["Ga", 0.8333, 0.1667, 0.3648], ["N", 0.1667, 0.6667, 0.3516], ["N", 0.3333, 1.0, 0.3516], ["N", 0.1667, 0.1667, 0.3516], ["N", 0.3333, 0.5, 0.3516], ["N", 0.5, 0.8333, 0.3516], ["N", 0.5, 0.3333, 0.3516], ["N", 0.6667, 0.6667, 0.3516], ["N", 0.8333, 1.0, 0.3516], ["N", 0.6667, 0.1667, 0.3516], ["N", 0.8333, 0.5, 0.3516], ["N", 0.0, 0.8333, 0.3516], ["N", 1.0, 0.3333, 0.3516], ["H", 0.3333, 1.0, 0.3305], ["H", 0.1667, 0.1667, 0.3305], ["H", 0.3333, 0.5, 0.3305], ["H", 0.5, 0.8333, 0.3305], ["H", 0.6667, 0.6667, 0.3305], ["H", 0.6667, 0.1667, 0.3305], ["H", 0.8333, 0.5, 0.3305], ["H", 0.0, 0.8333, 0.3305], ["H", 1.0, 0.3333, 0.3305], ["Ga", 0.9986, 0.5003, 0.9995], ["Ga", 0.1668, 0.833, 0.0], ["Ga", 0.0009, 0.0091, 0.999], ["Ga", 0.1693, 0.3385, 0.9998], ["Ga", 0.3322, 0.6697, 0.9998], ["Ga", 0.3292, 0.1633, 0.0005], ["Ga", 0.499, 0.5032, 0.0033], ["Ga", 0.6634, 0.8355, 0.002], ["Ga", 0.4961, 0.9953, 0.0017], ["Ga", 0.6602, 0.3285, 0.001], ["Ga", 0.83, 0.6681, 0.001], ["Ga", 0.8295, 0.1697, 0.9997], ["N", 0.1646, 0.6655, 0.0134], ["N", 0.3316, 0.9998, 0.0139], ["N", 0.167, 0.1712, 0.0136], ["N", 0.3332, 0.5037, 0.0142], ["N", 0.4974, 0.8309, 0.015], ["N", 0.4954, 0.3338, 0.0131], ["N", 0.6648, 0.6697, 0.0147], ["N", 0.8318, 0.0022, 0.0123], ["N", 0.6632, 0.1655, 0.0149], ["N", 0.8292, 0.499, 0.0124], ["N", 0.9992, 0.8379, 0.0117], ["N", 0.9997, 0.3334, 0.0124], ["Ga", 0.1667, 0.6664, 0.0535], ["Ga", 0.3333, 0.9999, 0.0539], ["Ga", 0.1669, 0.1676, 0.0536], ["Ga", 0.3327, 0.5007, 0.0541], ["Ga", 0.4993, 0.8327, 0.0545], ["Ga", 0.4993, 0.3328, 0.0539], ["Ga", 0.6667, 0.6673, 0.0546], ["Ga", 0.8337, 0.0009, 0.0533], ["Ga", 0.6665, 0.1662, 0.0542], ["Ga", 0.8331, 0.4995, 0.0533], ["Ga", 0.0006, 0.8347, 0.053], ["Ga", 0.0001, 0.3333, 0.0531], ["N", 0.0, 0.5, 0.0668], ["N", 0.1667, 0.8333, 0.0668], ["N", 0.0, 0.0, 0.0668], ["N", 0.1667, 0.3333, 0.0668], ["N", 0.3333, 0.6667, 0.0668], ["N", 0.3333, 0.1667, 0.0668], ["N", 0.5, 0.5, 0.0668], ["N", 0.6667, 0.8333, 0.0668], ["N", 0.5, 0.0, 0.0668], ["N", 0.6667, 0.3333, 0.0668], ["N", 0.8333, 0.6667, 0.0668], ["N", 0.8333, 0.1667, 0.0668], ["Ga", 0.0, 0.5, 0.1072], ["Ga", 0.1667, 0.8333, 0.1072], ["Ga", 0.0, 0.0, 0.1072], ["Ga", 0.1667, 0.3333, 0.1072], ["Ga", 0.3333, 0.6667, 0.1072], ["Ga", 0.3333, 0.1667, 0.1072], ["Ga", 0.5, 0.5, 0.1072], ["Ga", 0.6667, 0.8333, 0.1072], ["Ga", 0.5, 0.0, 0.1072], ["Ga", 0.6667, 0.3333, 0.1072], ["Ga", 0.8333, 0.6667, 0.1072], ["Ga", 0.8333, 0.1667, 0.1072], ["N", 0.1667, 0.6667, 0.1205], ["N", 0.3333, 1.0, 0.1205], ["N", 0.1667, 0.1667, 0.1205], ["N", 0.3333, 0.5, 0.1205], ["N", 0.5, 0.8333, 0.1205], ["N", 0.5, 0.3333, 0.1205], ["N", 0.6667, 0.6667, 0.1205], ["N", 0.8333, 1.0, 0.1205], ["N", 0.6667, 0.1667, 0.1205], ["N", 0.8333, 0.5, 0.1205], ["N", 0.0, 0.8333, 0.1205], ["N", 1.0, 0.3333, 0.1205], ["Ga", 0.1667, 0.6667, 0.1609], ["Ga", 0.3333, 1.0, 0.1609], ["Ga", 0.1667, 0.1667, 0.1609], ["Ga", 0.3333, 0.5, 0.1609], ["Ga", 0.5, 0.8333, 0.1609], ["Ga", 0.5, 0.3333, 0.1609], ["Ga", 0.6667, 0.6667, 0.1609], ["Ga", 0.8333, 1.0, 0.1609], ["Ga", 0.6667, 0.1667, 0.1609], ["Ga", 0.8333, 0.5, 0.1609], ["Ga", 0.0, 0.8333, 0.1609], ["Ga", 1.0, 0.3333, 0.1609], ["N", 0.0, 0.5, 0.1741], ["N", 0.1667, 0.8333, 0.1741], ["N", 0.0, 0.0, 0.1741], ["N", 0.1667, 0.3333, 0.1741], ["N", 0.3333, 0.6667, 0.1741], ["N", 0.3333, 0.1667, 0.1741], ["N", 0.5, 0.5, 0.1741], ["N", 0.6667, 0.8333, 0.1741], ["N", 0.5, 0.0, 0.1741], ["N", 0.6667, 0.3333, 0.1741], ["N", 0.8333, 0.6667, 0.1741], ["N", 0.8333, 0.1667, 0.1741], ["Ga", 0.0, 0.5, 0.2145], ["Ga", 0.1667, 0.8333, 0.2145], ["Ga", 0.0, 0.0, 0.2145], ["Ga", 0.1667, 0.3333, 0.2145], ["Ga", 0.3333, 0.6667, 0.2145], ["Ga", 0.3333, 0.1667, 0.2145], ["Ga", 0.5, 0.5, 0.2145], ["Ga", 0.6667, 0.8333, 0.2145], ["Ga", 0.5, 0.0, 0.2145], ["Ga", 0.6667, 0.3333, 0.2145], ["Ga", 0.8333, 0.6667, 0.2145], ["Ga", 0.8333, 0.1667, 0.2145], ["N", 0.1667, 0.6667, 0.2277], ["N", 0.3333, 1.0, 0.2277], ["N", 0.1667, 0.1667, 0.2277], ["N", 0.3333, 0.5, 0.2277], ["N", 0.5, 0.8333, 0.2277], ["N", 0.5, 0.3333, 0.2277], ["N", 0.6667, 0.6667, 0.2277], ["N", 0.8333, 1.0, 0.2277], ["N", 0.6667, 0.1667, 0.2277], ["N", 0.8333, 0.5, 0.2277], ["N", 0.0, 0.8333, 0.2277], ["N", 1.0, 0.3333, 0.2277], ["H", 0.3333, 1.0, 0.2488], ["H", 0.1667, 0.1667, 0.2488], ["H", 0.3333, 0.5, 0.2488], ["H", 0.5, 0.8333, 0.2488], ["H", 0.6667, 0.6667, 0.2488], ["H", 0.6667, 0.1667, 0.2488], ["H", 0.8333, 0.5, 0.2488], ["H", 0.0, 0.8333, 0.2488], ["H", 1.0, 0.3333, 0.2488], ["N", 0.517, 0.6707, 0.6809], ["Si", 0.7186, 0.3135, 0.7518], ["Si", 0.1438, 0.5897, 0.8803], ["Si", 0.3932, 0.8589, 0.8935], ["O", 0.4408, 0.8545, 0.7465], ["O", 0.1208, 0.4431, 0.8688], ["O", 0.197, 0.4955, 0.818], ["O", 0.4905, 0.4011, 0.7598], ["Si", 0.4353, 0.3703, 0.8384], ["Si", 0.1897, 0.0859, 0.7036], ["O", 0.3103, 0.5592, 0.6397], ["O", 0.0389, 0.6333, 0.8661], ["N", 0.9936, 0.5761, 0.8098], ["O", 0.0302, 0.4122, 0.6593], ["O", 0.5271, 0.3402, 0.8621], ["Ca", 0.5376, 0.0272, 0.7733], ["N", 0.7314, 0.2399, 0.8702], ["O", 0.6822, 0.504, 0.6993], ["N", 0.369, 0.6787, 0.9609], ["O", 0.8909, 0.2925, 0.7026], ["O", 0.1556, 0.7252, 0.7405], ["O", 0.218, 0.3889, 0.9628], ["O", 0.1089, 0.019, 0.7971], ["O", 0.5363, 0.4651, 0.8125], ["Si", 0.893, 0.9808, 0.6795], ["O", 0.3244, 0.2238, 0.8237], ["Si", 0.351, 0.5256, 0.9495], ["O", 0.3054, 0.9779, 0.8212], ["O", 0.6484, 0.8137, 0.9606], ["Ca", 0.5067, 0.643, 0.8848], ["O", 0.8604, 0.9423, 0.8199], ["O", 0.3085, 0.7057, 0.8761], ["Si", 0.4138, 0.2335, 0.7485], ["O", 0.6424, 0.7253, 0.8444], ["Si", 0.7828, 0.7548, 0.7519], ["O", 0.3637, 0.1285, 0.776], ["Ca", 0.4523, 0.2942, 0.9293], ["N", 0.5167, 0.8491, 0.9126], ["O", 0.0199, 0.031, 0.7014], ["O", 0.0942, 0.9416, 0.9286], ["O", 0.7957, 0.178, 0.9628], ["O", 0.9012, 0.744, 0.8426], ["O", 0.8055, 0.4308, 0.6644], ["O", 0.5068, 0.9151, 0.8175], ["O", 0.7334, 0.1806, 0.6585], ["O", 0.3686, 0.0151, 0.6515], ["Si", 0.8397, 0.5772, 0.7132], ["Si", 0.2722, 0.0873, 0.8049], ["N", 0.6115, 0.7391, 0.6235], ["O", 0.9734, 0.1563, 0.7857], ["O", 0.7873, 0.6669, 0.9644], ["Si", 0.6412, 0.1465, 0.9535], ["O", 0.0109, 0.0378, 0.6144], ["N", 0.7757, 0.458, 0.8377], ["N", 0.2982, 0.2153, 0.725], ["O", 0.1905, 0.8262, 0.9634], ["Ca", 0.0489, 0.4746, 0.7233], ["Si", 0.12, 0.5463, 0.796], ["Si", 0.6337, 0.7843, 0.7024], ["O", 0.823, 0.4481, 0.7329], ["O", 0.2687, 0.8619, 0.9111], ["O", 0.6717, 0.6869, 0.9174], ["N", 0.7719, 0.2005, 0.7593], ["Si", 0.7778, 0.2485, 0.9023], ["Si", 0.9799, 0.5294, 0.9313], ["O", 0.3521, 0.2003, 0.6194], ["Si", 0.7488, 0.7153, 0.6373], ["Si", 0.8638, 0.3198, 0.6726], ["Ca", 0.004, 0.6478, 0.6464], ["Si", 0.7067, 0.1733, 0.6258], ["Ca", 0.1198, 0.3266, 0.9107], ["O", 0.0832, 0.2326, 0.8423], ["O", 0.2605, 0.6723, 0.7821], ["O", 0.1778, 0.9347, 0.7118], ["Ca", 0.8614, 0.1327, 0.8514], ["O", 0.6315, 0.1605, 0.9204], ["N", 0.9954, 0.6458, 0.6955], ["N", 0.2839, 0.8109, 0.6093], ["O", 0.2995, 0.1423, 0.9626], ["O", 0.9466, 0.1161, 0.6595], ["Ca", 0.4628, 0.6799, 0.8165], ["O", 0.5167, 0.2885, 0.6647], ["O", 0.1141, 0.5446, 0.9129], ["O", 0.078, 0.5258, 0.6131], ["N", 0.6441, 0.7232, 0.7324], ["N", 0.8723, 0.7115, 0.6181], ["N", 0.8994, 0.725, 0.7338], ["Ca", 0.4295, 0.501, 0.7198], ["Si", 0.6497, 0.3016, 0.8522], ["Si", 0.1913, 0.3931, 0.8439], ["O", 0.5529, 0.0315, 0.6159], ["O", 0.5073, 0.5288, 0.9615], ["O", 0.8455, 0.9269, 0.8723], ["Si", 0.6618, 0.672, 0.9496], ["O", 0.4402, 0.9706, 0.8681], ["O", 0.5598, 0.1736, 0.8292], ["Si", 0.4024, 0.9163, 0.6326], ["O", 0.22, 0.2035, 0.9191], ["O", 0.9956, 0.4954, 0.9623], ["N", 0.3624, 0.4591, 0.851], ["O", 0.359, 0.4972, 0.9176], ["Si", 0.8096, 0.8265, 0.8458], ["O", 0.0372, 0.4187, 0.7727], ["O", 0.998, 0.6813, 0.9257], ["O", 0.0232, 0.0707, 0.9621], ["O", 0.8597, 0.2889, 0.8106], ["O", 0.6047, 0.2667, 0.9647], ["O", 0.8442, 0.4055, 0.9165], ["N", 0.7119, 0.3952, 0.7824], ["Si", 0.4542, 0.0039, 0.835], ["Si", 0.0684, 0.775, 0.7203], ["Si", 0.8299, 0.422, 0.8078], ["N", 0.8391, 0.1576, 0.6129], ["Si", 0.4973, 0.8341, 0.9473], ["O", 0.4475, 0.8276, 0.6516], ["Si", 0.4748, 0.6962, 0.6487], ["O", 0.7483, 0.9451, 0.6953], ["O", 0.8807, 0.1818, 0.9043], ["O", 0.556, 0.224, 0.7404], ["Si", 0.9072, 0.2544, 0.7801], ["Si", 0.6592, 0.4358, 0.6679], ["O", 0.6559, 0.5521, 0.6489], ["N", 0.5209, 0.9807, 0.9636], ["Si", 0.9723, 0.1462, 0.6271], ["O", 0.7096, 0.6429, 0.7781], ["Ca", 0.8031, 0.9482, 0.9152], ["Si", 0.6148, 0.4771, 0.7836], ["Si", 0.1571, 0.0924, 0.9438], ["Si", 0.1409, 0.8264, 0.9326], ["Si", 0.3706, 0.1643, 0.6508], ["Si", 0.2972, 0.715, 0.7484], ["O", 0.1207, 0.3093, 0.6201], ["O", 0.8752, 0.9062, 0.7666], ["O", 0.2819, 0.5793, 0.7325], ["O", 0.2443, 0.1361, 0.6716], ["Si", 0.9315, 0.6147, 0.8409], ["O", 0.8393, 0.8312, 0.6629], ["Si", 0.9573, 0.0048, 0.7924], ["Si", 0.1421, 0.458, 0.6341], ["O", 0.6934, 0.304, 0.6149]]}, "structure_after_r2scan": {"lattice_angstrom": [[9.567, 5.524, 0.0], [-9.567, 5.524, 0.0], [0.0, 0.0, 48.434]], "sites_fractional": [["Ga", 0.0059, 0.4981, 0.577], ["Ga", 0.1808, 0.8336, 0.5798], ["Ga", 0.0003, 0.9941, 0.578], ["Ga", 0.1646, 0.3289, 0.5786], ["Ga", 0.3235, 0.6868, 0.5823], ["Ga", 0.3364, 0.1697, 0.582], ["Ga", 0.5038, 0.507, 0.577], ["Ga", 0.6577, 0.8173, 0.5843], ["Ga", 0.5048, 0.002, 0.5763], ["Ga", 0.6732, 0.3326, 0.5789], ["Ga", 0.8432, 0.6695, 0.5812], ["Ga", 0.8342, 0.1581, 0.5749], ["N", 0.1626, 0.664, 0.5628], ["N", 0.3406, 0.0096, 0.5659], ["N", 0.1719, 0.1685, 0.5663], ["N", 0.3317, 0.507, 0.5704], ["N", 0.5025, 0.8311, 0.5671], ["N", 0.5036, 0.3375, 0.5679], ["N", 0.6718, 0.6661, 0.566], ["N", 0.8266, 0.9837, 0.5656], ["N", 0.6698, 0.1664, 0.5637], ["N", 0.838, 0.4996, 0.5665], ["N", 0.013, 0.8353, 0.5663], ["N", 0.0027, 0.3298, 0.5645], ["Ga", 0.1665, 0.6669, 0.5244], ["Ga", 0.3333, 0.0013, 0.5258], ["Ga", 0.1677, 0.1666, 0.5259], ["Ga", 0.3322, 0.5019, 0.5266], ["Ga", 0.5013, 0.8322, 0.5264], ["Ga", 0.5001, 0.3328, 0.5263], ["Ga", 0.669, 0.6686, 0.526], ["Ga", 0.8314, 0.9957, 0.5258], ["Ga", 0.6667, 0.1668, 0.5245], ["Ga", 0.8342, 0.5008, 0.5261], ["Ga", 0.0023, 0.8331, 0.5262], ["Ga", 0.0005, 0.3336, 0.5248], ["N", 0.0, 0.5, 0.5125], ["N", 0.1667, 0.8333, 0.5125], ["N", 0.0, 0.0, 0.5125], ["N", 0.1667, 0.3333, 0.5125], ["N", 0.3333, 0.6667, 0.5125], ["N", 0.3333, 0.1667, 0.5125], ["N", 0.5, 0.5, 0.5125], ["N", 0.6667, 0.8333, 0.5125], ["N", 0.5, 0.0, 0.5125], ["N", 0.6667, 0.3333, 0.5125], ["N", 0.8333, 0.6667, 0.5125], ["N", 0.8333, 0.1667, 0.5125], ["Ga", 0.0, 0.5, 0.472], ["Ga", 0.1667, 0.8333, 0.472], ["Ga", 0.0, 0.0, 0.472], ["Ga", 0.1667, 0.3333, 0.472], ["Ga", 0.3333, 0.6667, 0.472], ["Ga", 0.3333, 0.1667, 0.472], ["Ga", 0.5, 0.5, 0.472], ["Ga", 0.6667, 0.8333, 0.472], ["Ga", 0.5, 0.0, 0.472], ["Ga", 0.6667, 0.3333, 0.472], ["Ga", 0.8333, 0.6667, 0.472], ["Ga", 0.8333, 0.1667, 0.472], ["N", 0.1667, 0.6667, 0.4588], ["N", 0.3333, 1.0, 0.4588], ["N", 0.1667, 0.1667, 0.4588], ["N", 0.3333, 0.5, 0.4588], ["N", 0.5, 0.8333, 0.4588], ["N", 0.5, 0.3333, 0.4588], ["N", 0.6667, 0.6667, 0.4588], ["N", 0.8333, 1.0, 0.4588], ["N", 0.6667, 0.1667, 0.4588], ["N", 0.8333, 0.5, 0.4588], ["N", 0.0, 0.8333, 0.4588], ["N", 1.0, 0.3333, 0.4588], ["Ga", 0.1667, 0.6667, 0.4184], ["Ga", 0.3333, 1.0, 0.4184], ["Ga", 0.1667, 0.1667, 0.4184], ["Ga", 0.3333, 0.5, 0.4184], ["Ga", 0.5, 0.8333, 0.4184], ["Ga", 0.5, 0.3333, 0.4184], ["Ga", 0.6667, 0.6667, 0.4184], ["Ga", 0.8333, 1.0, 0.4184], ["Ga", 0.6667, 0.1667, 0.4184], ["Ga", 0.8333, 0.5, 0.4184], ["Ga", 0.0, 0.8333, 0.4184], ["Ga", 1.0, 0.3333, 0.4184], ["N", 0.0, 0.5, 0.4052], ["N", 0.1667, 0.8333, 0.4052], ["N", 0.0, 0.0, 0.4052], ["N", 0.1667, 0.3333, 0.4052], ["N", 0.3333, 0.6667, 0.4052], ["N", 0.3333, 0.1667, 0.4052], ["N", 0.5, 0.5, 0.4052], ["N", 0.6667, 0.8333, 0.4052], ["N", 0.5, 0.0, 0.4052], ["N", 0.6667, 0.3333, 0.4052], ["N", 0.8333, 0.6667, 0.4052], ["N", 0.8333, 0.1667, 0.4052], ["Ga", 0.0, 0.5, 0.3648], ["Ga", 0.1667, 0.8333, 0.3648], ["Ga", 0.0, 0.0, 0.3648], ["Ga", 0.1667, 0.3333, 0.3648], ["Ga", 0.3333, 0.6667, 0.3648], ["Ga", 0.3333, 0.1667, 0.3648], ["Ga", 0.5, 0.5, 0.3648], ["Ga", 0.6667, 0.8333, 0.3648], ["Ga", 0.5, 0.0, 0.3648], ["Ga", 0.6667, 0.3333, 0.3648], ["Ga", 0.8333, 0.6667, 0.3648], ["Ga", 0.8333, 0.1667, 0.3648], ["N", 0.1667, 0.6667, 0.3516], ["N", 0.3333, 1.0, 0.3516], ["N", 0.1667, 0.1667, 0.3516], ["N", 0.3333, 0.5, 0.3516], ["N", 0.5, 0.8333, 0.3516], ["N", 0.5, 0.3333, 0.3516], ["N", 0.6667, 0.6667, 0.3516], ["N", 0.8333, 1.0, 0.3516], ["N", 0.6667, 0.1667, 0.3516], ["N", 0.8333, 0.5, 0.3516], ["N", 0.0, 0.8333, 0.3516], ["N", 1.0, 0.3333, 0.3516], ["H", 0.3333, 1.0, 0.3305], ["H", 0.1667, 0.1667, 0.3305], ["H", 0.3333, 0.5, 0.3305], ["H", 0.5, 0.8333, 0.3305], ["H", 0.6667, 0.6667, 0.3305], ["H", 0.6667, 0.1667, 0.3305], ["H", 0.8333, 0.5, 0.3305], ["H", 0.0, 0.8333, 0.3305], ["H", 1.0, 0.3333, 0.3305], ["Ga", 0.9967, 0.5003, 0.9991], ["Ga", 0.1657, 0.8331, 0.9993], ["Ga", 0.9985, 0.0076, 0.9993], ["Ga", 0.1697, 0.3395, 0.0007], ["Ga", 0.3328, 0.6698, 0.9998], ["Ga", 0.3285, 0.1643, 0.9982], ["Ga", 0.4988, 0.5024, 0.0032], ["Ga", 0.6617, 0.8352, 0.0016], ["Ga", 0.4965, 0.9961, 0.0016], ["Ga", 0.6603, 0.3278, 0.0008], ["Ga", 0.8292, 0.6688, 0.001], ["Ga", 0.8282, 0.1685, 0.9996], ["N", 0.1638, 0.6656, 0.0129], ["N", 0.3303, 0.0006, 0.013], ["N", 0.166, 0.1706, 0.0132], ["N", 0.334, 0.5044, 0.0145], ["N", 0.4969, 0.831, 0.0151], ["N", 0.494, 0.3325, 0.0127], ["N", 0.6638, 0.6698, 0.0147], ["N", 0.8302, 0.0013, 0.0125], ["N", 0.6635, 0.1648, 0.0152], ["N", 0.8289, 0.5, 0.0125], ["N", 0.9987, 0.8378, 0.0119], ["N", 0.9988, 0.3339, 0.0124], ["Ga", 0.1664, 0.6664, 0.0532], ["Ga", 0.333, 0.0004, 0.0532], ["Ga", 0.1672, 0.1674, 0.0533], ["Ga", 0.3331, 0.501, 0.0542], ["Ga", 0.4994, 0.8328, 0.0544], ["Ga", 0.4987, 0.3321, 0.0534], ["Ga", 0.6665, 0.6674, 0.0545], ["Ga", 0.8332, 0.0006, 0.0533], ["Ga", 0.6665, 0.1661, 0.0542], ["Ga", 0.8328, 0.4996, 0.0532], ["Ga", 0.0005, 0.8345, 0.0529], ["Ga", 0.9997, 0.3333, 0.053], ["N", 0.0, 0.5, 0.0668], ["N", 0.1667, 0.8333, 0.0668], ["N", 0.0, 0.0, 0.0668], ["N", 0.1667, 0.3333, 0.0668], ["N", 0.3333, 0.6667, 0.0668], ["N", 0.3333, 0.1667, 0.0668], ["N", 0.5, 0.5, 0.0668], ["N", 0.6667, 0.8333, 0.0668], ["N", 0.5, 0.0, 0.0668], ["N", 0.6667, 0.3333, 0.0668], ["N", 0.8333, 0.6667, 0.0668], ["N", 0.8333, 0.1667, 0.0668], ["Ga", 0.0, 0.5, 0.1072], ["Ga", 0.1667, 0.8333, 0.1072], ["Ga", 0.0, 0.0, 0.1072], ["Ga", 0.1667, 0.3333, 0.1072], ["Ga", 0.3333, 0.6667, 0.1072], ["Ga", 0.3333, 0.1667, 0.1072], ["Ga", 0.5, 0.5, 0.1072], ["Ga", 0.6667, 0.8333, 0.1072], ["Ga", 0.5, 0.0, 0.1072], ["Ga", 0.6667, 0.3333, 0.1072], ["Ga", 0.8333, 0.6667, 0.1072], ["Ga", 0.8333, 0.1667, 0.1072], ["N", 0.1667, 0.6667, 0.1205], ["N", 0.3333, 1.0, 0.1205], ["N", 0.1667, 0.1667, 0.1205], ["N", 0.3333, 0.5, 0.1205], ["N", 0.5, 0.8333, 0.1205], ["N", 0.5, 0.3333, 0.1205], ["N", 0.6667, 0.6667, 0.1205], ["N", 0.8333, 1.0, 0.1205], ["N", 0.6667, 0.1667, 0.1205], ["N", 0.8333, 0.5, 0.1205], ["N", 0.0, 0.8333, 0.1205], ["N", 1.0, 0.3333, 0.1205], ["Ga", 0.1667, 0.6667, 0.1609], ["Ga", 0.3333, 1.0, 0.1609], ["Ga", 0.1667, 0.1667, 0.1609], ["Ga", 0.3333, 0.5, 0.1609], ["Ga", 0.5, 0.8333, 0.1609], ["Ga", 0.5, 0.3333, 0.1609], ["Ga", 0.6667, 0.6667, 0.1609], ["Ga", 0.8333, 1.0, 0.1609], ["Ga", 0.6667, 0.1667, 0.1609], ["Ga", 0.8333, 0.5, 0.1609], ["Ga", 0.0, 0.8333, 0.1609], ["Ga", 1.0, 0.3333, 0.1609], ["N", 0.0, 0.5, 0.1741], ["N", 0.1667, 0.8333, 0.1741], ["N", 0.0, 0.0, 0.1741], ["N", 0.1667, 0.3333, 0.1741], ["N", 0.3333, 0.6667, 0.1741], ["N", 0.3333, 0.1667, 0.1741], ["N", 0.5, 0.5, 0.1741], ["N", 0.6667, 0.8333, 0.1741], ["N", 0.5, 0.0, 0.1741], ["N", 0.6667, 0.3333, 0.1741], ["N", 0.8333, 0.6667, 0.1741], ["N", 0.8333, 0.1667, 0.1741], ["Ga", 0.0, 0.5, 0.2145], ["Ga", 0.1667, 0.8333, 0.2145], ["Ga", 0.0, 0.0, 0.2145], ["Ga", 0.1667, 0.3333, 0.2145], ["Ga", 0.3333, 0.6667, 0.2145], ["Ga", 0.3333, 0.1667, 0.2145], ["Ga", 0.5, 0.5, 0.2145], ["Ga", 0.6667, 0.8333, 0.2145], ["Ga", 0.5, 0.0, 0.2145], ["Ga", 0.6667, 0.3333, 0.2145], ["Ga", 0.8333, 0.6667, 0.2145], ["Ga", 0.8333, 0.1667, 0.2145], ["N", 0.1667, 0.6667, 0.2277], ["N", 0.3333, 1.0, 0.2277], ["N", 0.1667, 0.1667, 0.2277], ["N", 0.3333, 0.5, 0.2277], ["N", 0.5, 0.8333, 0.2277], ["N", 0.5, 0.3333, 0.2277], ["N", 0.6667, 0.6667, 0.2277], ["N", 0.8333, 1.0, 0.2277], ["N", 0.6667, 0.1667, 0.2277], ["N", 0.8333, 0.5, 0.2277], ["N", 0.0, 0.8333, 0.2277], ["N", 1.0, 0.3333, 0.2277], ["H", 0.3333, 1.0, 0.2488], ["H", 0.1667, 0.1667, 0.2488], ["H", 0.3333, 0.5, 0.2488], ["H", 0.5, 0.8333, 0.2488], ["H", 0.6667, 0.6667, 0.2488], ["H", 0.6667, 0.1667, 0.2488], ["H", 0.8333, 0.5, 0.2488], ["H", 0.0, 0.8333, 0.2488], ["H", 1.0, 0.3333, 0.2488], ["N", 0.5073, 0.6552, 0.6807], ["Si", 0.7091, 0.2967, 0.7523], ["Si", 0.137, 0.5708, 0.8816], ["Si", 0.375, 0.846, 0.8934], ["O", 0.4303, 0.8353, 0.7488], ["O", 0.1145, 0.419, 0.8739], ["O", 0.1966, 0.4898, 0.823], ["O", 0.4786, 0.3817, 0.7601], ["Si", 0.4204, 0.3441, 0.8379], ["Si", 0.1798, 0.0681, 0.7039], ["O", 0.3018, 0.5504, 0.6396], ["O", 0.0268, 0.6062, 0.8667], ["N", 0.9829, 0.5537, 0.8109], ["O", 0.0203, 0.4002, 0.6591], ["O", 0.5105, 0.3101, 0.862], ["Ca", 0.5303, 0.0155, 0.7737], ["N", 0.7192, 0.2136, 0.8694], ["O", 0.6727, 0.4905, 0.6998], ["N", 0.3661, 0.6781, 0.961], ["O", 0.8857, 0.278, 0.7028], ["O", 0.1458, 0.7077, 0.742], ["O", 0.2166, 0.3902, 0.9636], ["O", 0.0951, 0.9941, 0.7961], ["O", 0.5203, 0.4431, 0.8129], ["Si", 0.8842, 0.9672, 0.6797], ["O", 0.3082, 0.199, 0.8233], ["Si", 0.3514, 0.5258, 0.9499], ["O", 0.2926, 0.9556, 0.8201], ["O", 0.646, 0.8141, 0.9604], ["Ca", 0.5102, 0.6598, 0.8858], ["O", 0.8506, 0.9198, 0.8203], ["O", 0.2983, 0.6919, 0.8755], ["Si", 0.4035, 0.2155, 0.7483], ["O", 0.6287, 0.7046, 0.8436], ["Si", 0.7699, 0.7341, 0.7522], ["O", 0.3511, 0.1084, 0.7755], ["Ca", 0.3733, 0.3157, 0.9004], ["N", 0.498, 0.8395, 0.9125], ["O", 0.0105, 0.0153, 0.7016], ["O", 0.0837, 0.9393, 0.9266], ["O", 0.7994, 0.1736, 0.9623], ["O", 0.8873, 0.7187, 0.8432], ["O", 0.7954, 0.4171, 0.6652], ["O", 0.4974, 0.8982, 0.8181], ["O", 0.7251, 0.1692, 0.6589], ["O", 0.3666, 0.0051, 0.6519], ["Si", 0.8305, 0.5608, 0.7139], ["Si", 0.2579, 0.0642, 0.804], ["N", 0.602, 0.7219, 0.6228], ["O", 0.9593, 0.1327, 0.786], ["O", 0.7875, 0.6734, 0.9645], ["Si", 0.6425, 0.1457, 0.9535], ["O", 0.0047, 0.0293, 0.6145], ["N", 0.7619, 0.4357, 0.8383], ["N", 0.2895, 0.1999, 0.7247], ["O", 0.1719, 0.8194, 0.9623], ["Ca", 0.0372, 0.454, 0.7257], ["Si", 0.1133, 0.5256, 0.799], ["Si", 0.6253, 0.7674, 0.7023], ["O", 0.811, 0.4293, 0.733], ["O", 0.2471, 0.8489, 0.9094], ["O", 0.669, 0.6853, 0.9177], ["N", 0.7668, 0.1877, 0.7595], ["Si", 0.7674, 0.2247, 0.9014], ["Si", 0.9699, 0.5253, 0.9306], ["O", 0.3435, 0.1867, 0.6198], ["Si", 0.7417, 0.7028, 0.6372], ["Si", 0.856, 0.308, 0.6732], ["Ca", 0.9913, 0.634, 0.6477], ["Si", 0.7023, 0.1661, 0.6262], ["Ca", 0.0581, 0.3126, 0.9258], ["O", 0.0685, 0.2186, 0.8404], ["O", 0.2516, 0.6501, 0.7839], ["O", 0.167, 0.9172, 0.7126], ["Ca", 0.8519, 0.1087, 0.8527], ["O", 0.6293, 0.1497, 0.9206], ["N", 0.9865, 0.6288, 0.6966], ["N", 0.2837, 0.8046, 0.6091], ["O", 0.2878, 0.143, 0.9607], ["O", 0.9386, 0.1039, 0.6599], ["Ca", 0.4523, 0.6739, 0.8158], ["O", 0.5063, 0.2772, 0.6651], ["O", 0.1152, 0.5511, 0.9151], ["O", 0.0708, 0.5186, 0.6134], ["N", 0.6338, 0.7038, 0.732], ["N", 0.8662, 0.7004, 0.6181], ["N", 0.8891, 0.7059, 0.7349], ["Ca", 0.4188, 0.4846, 0.7205], ["Si", 0.6382, 0.2772, 0.8519], ["Si", 0.1795, 0.3728, 0.8476], ["O", 0.5496, 0.0248, 0.6159], ["O", 0.5056, 0.5339, 0.9625], ["O", 0.8316, 0.8992, 0.8725], ["Si", 0.6576, 0.671, 0.95], ["O", 0.4217, 0.9572, 0.8678], ["O", 0.5467, 0.1542, 0.8282], ["Si", 0.4005, 0.9073, 0.6328], ["O", 0.1647, 0.1922, 0.9181], ["O", 0.9837, 0.4872, 0.9616], ["N", 0.3466, 0.4183, 0.8563], ["O", 0.3577, 0.4963, 0.9179], ["Si", 0.7967, 0.8016, 0.8457], ["O", 0.0348, 0.3973, 0.7757], ["O", 0.9777, 0.6728, 0.9248], ["O", 0.0087, 0.0579, 0.962], ["O", 0.8442, 0.2664, 0.8112], ["O", 0.6155, 0.2674, 0.9655], ["O", 0.8545, 0.3877, 0.9144], ["N", 0.6996, 0.3767, 0.7829], ["Si", 0.4409, 0.9859, 0.8347], ["Si", 0.0584, 0.757, 0.7215], ["Si", 0.8177, 0.4013, 0.8083], ["N", 0.8346, 0.1503, 0.6132], ["Si", 0.4936, 0.8337, 0.9471], ["O", 0.4478, 0.8194, 0.6514], ["Si", 0.4679, 0.6835, 0.6488], ["O", 0.7379, 0.929, 0.6952], ["O", 0.8643, 0.1513, 0.904], ["O", 0.5462, 0.2056, 0.7407], ["Si", 0.8974, 0.2347, 0.7813], ["Si", 0.6497, 0.4235, 0.6686], ["O", 0.6503, 0.5403, 0.6491], ["N", 0.5207, 0.9799, 0.9638], ["Si", 0.9666, 0.1373, 0.6276], ["O", 0.6929, 0.6229, 0.7783], ["Ca", 0.845, 0.9365, 0.9164], ["Si", 0.6016, 0.4575, 0.7841], ["Si", 0.1456, 0.0891, 0.9432], ["Si", 0.1235, 0.8181, 0.9314], ["Si", 0.3619, 0.1506, 0.6512], ["Si", 0.2862, 0.6962, 0.7502], ["O", 0.1143, 0.3011, 0.6202], ["O", 0.8588, 0.8851, 0.7669], ["O", 0.2714, 0.5615, 0.7338], ["O", 0.2327, 0.1159, 0.6716], ["Si", 0.9194, 0.5904, 0.8418], ["O", 0.8316, 0.8188, 0.6626], ["Si", 0.9438, 0.9822, 0.7925], ["Si", 0.1338, 0.449, 0.6342], ["O", 0.6897, 0.2969, 0.6151]]}, "definitions": "The barrier for holes is the channel's valence edge less the insulator's, and that for electrons is the insulator's conduction edge less the channel's. By our own rule, the glass's valence edge passes over one filled level for every 20 anions, which in oxides usually puts it 0.2 to 0.7 eV under the highest, and with nitrogen can put it further. Its conduction edge passes over up to as many empty levels that are spread over fewer than ten atoms.", "run_times": ["r²SCAN and HSE06 on the channel's crystal (4 atoms): 11 s on 16 vCPUs (Intel Xeon).", "melt, quench and vibrations of the glass with PET-MAD, 6 runs (119 atoms): 2,065 to 2,385 s each on 4 vCPUs (AMD EPYC).", "r²SCAN relaxation of the glass in the DFT code, 6 runs (119 atoms): 214 to 523 s each on 16 vCPUs (Intel Xeon).", "levels of the glass in the DFT code, once with HSE06 and twice with dielectric-dependent PBE0, 6 runs (119 atoms): 252 to 469 s each on 16 vCPUs (Intel Xeon).", "melt and quench of the insulator on the channel with PET-MAD, 10 runs (308 atoms): 1,116 to 2,116 s each on 16 vCPUs (AMD EPYC, Intel Xeon).", "r²SCAN relaxation of the stack in the DFT code, 10 runs (398 atoms): 508 to 1,209 s each on 16 vCPUs (Intel Xeon)."]}